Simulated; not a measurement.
{"about": "The threshold displacement energy is the least kinetic energy that one atom of a crystal has to be given for a defect to be left behind. It decides which ions and electrons damage the crystal in plasma etching, ion implantation and electron microscopy, and it depends strongly on the direction of the kick.", "case": "As, bonded to 2 Ga and 2 In, in InGaAs2 (CuAu-ordered zinc blende structure), kicked in one direction (random direction 5, along [1 −0.15 −0.7], 42° from pointing at a bonded neighbour)", "series": ["Displacing As, bonded to 2 Ga and 2 In, in InGaAs2 (CuAu-ordered zinc blende structure), as the kick's direction (indexed in pseudo-cubic axes) changes", "Displacing an atom Z, bonded to 2 A and 2 X, in crystals AXZ2 of the CuAu-ordered zinc blende structure, with the kick's direction fixed (random direction 5, along [1 −0.15 −0.7], 42° from pointing at a bonded neighbour), as the crystal changes"], "method": "Born–Oppenheimer molecular dynamics in r²SCAN, in VASP (plane waves to 300 eV, the PAW files In_d_GW, Ga, As, one mean-value k-point, no spin, and Gaussian smearing of 0.1 eV), in a cell of 144 atoms at the lattice constants of r²SCAN. One atom of the relaxed crystal is given the kick, and our own velocity Verlet integrator moves the atoms on VASP's forces. Friction on the half of the atoms that lie farthest from the kick stands in for the rest of the crystal. A trajectory ends once every atom is back on a site of its own element, though not necessarily its first one, or once the damage has stopped changing. What is left is then relaxed, and counts as damage if an atom is still out of place and the cell lies over 0.5 eV above the perfect one. The kick is raised in strides of 20%, or more while no atom gets far, and the first stride that leaves damage is halved. Where an atom first went over 1.8 bonds and came back, at under two thirds of the threshold, the kicks 9.5% on either side are tried too. This ordered crystal stands in for the alloy in chips, which is random.", "limits": "The nuclei are classical and start at rest, with no thermal or zero-point motion, which would blur the threshold. The electrons stay in their lowest state without spin, so excited states and doping play no part. The cell as a whole is neutral, though a vacancy and an interstitial in it can take opposite charges. Damage counts as lasting if it's still there at the end, however small the barrier to its healing, so much of it may not survive at room temperature. A stronger kick doesn't always leave more damage, and a narrow window of damage can be missed between the kicks that were tried, or below them.", "tests_of_the_method": "The cell's size, the friction and the rules for ending a trajectory were tested without DFT, on 180 thresholds in eight classical models of Si, diamond, SiC, GaN, CdTe, quartz and MgO, against longer runs in cells of about 4,000 atoms with no friction, and with the damage relaxed in both. Of the thresholds for any damage, 60% were the same and 86% within 20%, but 8% differed by over a factor of 1.5, and those for a vacancy and an interstitial did about as well. In the same models a search in steps of 9.5% found a lower window of damage in a tenth of the cases, a median 30% lower. The PAW files' errors at short range are from two free atoms' energy in r²SCAN, in VASP at 400 eV, less that with all electrons, in PySCF. Of 24 relaxed vacancy–interstitial pairs that were drawn at random (in Al2O3, AlN, GaAs, Ge, MgO, Si3N4, SiC, SiGe, SiO2), and run for 0.5 ps at about 250 K, 24 lasted. ", "lab_check": "In tetrahedral semiconductors this method passed its check against measurements. It sets r²SCAN's least threshold for a vacancy and an interstitial, over 10 to 16 directions, against one study's least threshold for each atom, as measured by irradiation with electrons: Si in Si, 10.4 against 12.9 eV (−19%, Loferski and Rappaport, Phys. Rev. 111, 432 (1958)); Ge in Ge, 9.52 against 14.5 eV (−34%, Loferski and Rappaport, Phys. Rev. 111, 432 (1958)); C in diamond, 31.1 against 35 eV (−11%, Phys. Rev. B 14, 3690 (1976)); C in SiC (3C), 18 against 21 eV (−14%, Limoge, C. R. Physique 9, 370 (2008)); As in GaAs, 10.4 against 10 eV (+4%, Barry et al., IEEE Trans. Nucl. Sci. 37, 1726 (1990)); P in InP, 10.4 against 8 eV (+30%, Massarani and Bourgoin, Phys. Rev. B 34, 2470 (1986)); Ga in GaN, 23.7 against 19 eV (+25%, IEEE Trans. Nucl. Sci. (2002)). The median error is 19%, against a pass mark of 25%. Of the 13 pairs whose measured values differ by a factor of 1.5 or more, 11 are in the right order, against a mark of 80%, and the error in their log ratios is 32% of those ratios' size, against a mark of 50%. Our rule for an empty site was changed after InP's first results had been seen. That is 7 of the 14 atoms that were planned, and the rest were left out for their cost and their little use in chips. Indium in InP wasn't among them, as its two measurements disagree (3 to 4 eV, and 6.7), but our 10.4 eV is at least 55% over both, and with 6.7 the pairs' order would just miss its mark. Our damage may be among any element and has to last only a picosecond or less, whereas a measurement is put down to one element, and sees only defects that last far longer.", "crystal_in_r²SCAN": {"name": "InGaAs2 (CuAu-ordered zinc blende structure)", "axes_in_which_directions_are_indexed_Å": {"a": [4.153, 4.153, 0.0], "b": [-4.153, 4.153, 0.0], "c": [0.0, 0.0, 5.921]}, "volume_per_atom_Å³": 25.53, "masses_Da": {"In": 114.82, "Ga": 69.72, "As": 74.92}, "shortest_distance_between_the_supercell's_images_Å": 17.2, "the_struck_atom's_bonds_Å": {"Ga": [2.48, 2.48], "In": [2.62, 2.62]}, "the_struck_atom's_Bader_charge": -0.73, "mean_Bader_charges": {"In": 0.78, "Ga": 0.68, "As": -0.73}}, "direction": {"name": "random direction 5, along [1 −0.15 −0.7], 42° from pointing at a bonded neighbour", "unit_vector": [0.657, 0.49, -0.573], "atoms_near_its_line": [{"element": "Ga", "ahead_Å": 0.58, "aside_Å": 2.41}, {"element": "In", "ahead_Å": 1.93, "aside_Å": 1.77}, {"element": "As", "ahead_Å": 4.21, "aside_Å": 1.05}, {"element": "In", "ahead_Å": 4.66, "aside_Å": 1.54}]}, "threshold_displacement_energy_in_r²SCAN": {"for_any_lasting_damage": {"eV": 15.0, "between_eV": [14.3, 15.7]}, "for_a_vacancy_and_an_interstitial": {"eV": 15.0, "between_eV": [14.3, 15.7]}, "about": "Each is the middle of the two kicks that it lies between. The second needs an empty site: one that is left over when as many sites as possible are each given an atom of their own, within 0.8 of their shortest bond, or 0.65 for an atom of another element that has a nearer site. The second is usually sought up to three times the first, or 153 eV. The first also counts switched bonds and swapped atoms, if they cost over 0.5 eV. Either counts damage among any of the crystal's elements, and not only the struck one."}, "kicks_tried_in_r²SCAN": [{"kick_eV": 6.91, "outcome": "no damage: the crystal healed", "farthest_move_of_the_struck_atom_Å": 2.32, "most_kinetic_energy_of_another_atom_eV": 1.7, "fs": 367, "steps": 66, "drift_in_energy_as_percent_of_the_kick": 0.0}, {"kick_eV": 8.29, "outcome": "no damage: the crystal healed", "farthest_move_of_the_struck_atom_Å": 2.61, "most_kinetic_energy_of_another_atom_eV": 2.1, "fs": 580, "steps": 100, "drift_in_energy_as_percent_of_the_kick": -0.4}, {"kick_eV": 9.95, "outcome": "no damage: the crystal healed", "farthest_move_of_the_struck_atom_Å": 2.94, "most_kinetic_energy_of_another_atom_eV": 1.6, "fs": 436, "steps": 80, "drift_in_energy_as_percent_of_the_kick": 0.2}, {"kick_eV": 11.9, "outcome": "no damage: the crystal healed", "farthest_move_of_the_struck_atom_Å": 3.36, "most_kinetic_energy_of_another_atom_eV": 1.6, "fs": 777, "steps": 126, "drift_in_energy_as_percent_of_the_kick": -0.6}, {"kick_eV": 14.3, "outcome": "no damage: the crystal healed", "farthest_move_of_the_struck_atom_Å": 4.08, "most_kinetic_energy_of_another_atom_eV": 1.7, "fs": 616, "steps": 106, "drift_in_energy_as_percent_of_the_kick": 0.2}, {"kick_eV": 15.7, "outcome": "damage (empty sites: 1 As; atoms between sites or sharing one: 1 As and 1 In)", "farthest_move_of_the_struck_atom_Å": 5.4, "most_kinetic_energy_of_another_atom_eV": 1.8, "stored_energy_eV": 5.7, "fs": 1329, "steps": 202, "drift_in_energy_as_percent_of_the_kick": 0.1}, {"kick_eV": 17.2, "outcome": "damage (empty sites: 1 As; atoms between sites or sharing one: 2 As)", "farthest_move_of_the_struck_atom_Å": 7.22, "most_kinetic_energy_of_another_atom_eV": 2.0, "stored_energy_eV": 5.38, "fs": 1399, "steps": 214, "drift_in_energy_as_percent_of_the_kick": -0.3}], "course_of_the_weakest_damaging_kick_in_r²SCAN": {"kick_eV": 15.7, "columns": ["fs", "the struck atom's distance from its site, Å", "its kinetic energy, eV", "the cell's potential energy, eV"], "rows": [[6.56, 0.41, 14.89, 0.8], [8.38, 0.53, 14.41, 1.28], [12.11, 0.75, 13.17, 2.47], [18.08, 1.08, 11.09, 4.25], [26.76, 1.51, 9.82, 4.5], [40.39, 2.14, 8.7, 5.02], [61.71, 2.97, 4.6, 8.88], [89.68, 3.59, 2.14, 9.12], [133.34, 4.2, 0.53, 11.34], [200.84, 4.72, 0.69, 11.73], [304.04, 5.1, 0.38, 11.72], [451.29, 4.97, 0.19, 10.18], [676.29, 5.26, 0.14, 10.13], [1013.79, 5.18, 0.22, 8.8]], "highest_potential_energy": {"eV": 12.21, "as_percent_of_the_kick": 78, "fs": 252.9, "the_struck_atom's_distance_from_its_site_Å": 4.93}, "most_kinetic_energy_of_another_atom": {"element": "In", "eV": 1.79, "fs": 35.8}, "closest_approaches_Å": {"As–As": 2.0, "As–Ga": 2.19, "As–In": 2.04, "Ga–Ga": 3.43, "Ga–In": 2.57, "In–In": 2.64}, "error_of_the_PAW_files_for_two_free_atoms_that_close_as_percent_of_the_kick": {"As–As": -0.1, "As–Ga": 0.1, "As–In": -0.1}}, "what_it_leaves_in_r²SCAN": {"kick_eV": 15.7, "the_struck_atom_ends": "sharing a site of In with an atom of In, 5.2 Å from its start", "empty_sites": [{"element": "As", "from_the_struck_atom's_site_Å": 0.0}], "atoms_out_of_place": 2, "those_atoms": [{"atom": "the struck As (number 2)", "moved_Å": 5.18, "nearest_site": "In", "from_that_site_Å": 1.53, "from_the_nearest_empty_site_or_its_periodic_image_Å": 5.18, "shares_that_site_with_number": 28, "neighbours_Å": [["As", 2.42], ["As", 2.42], ["In", 2.51]]}, {"atom": "another In (number 28)", "moved_Å": 1.1, "nearest_site": "In", "from_that_site_Å": 1.1, "from_the_nearest_empty_site_or_its_periodic_image_Å": 4.81, "shares_that_site_with_number": 2, "neighbours_Å": [["As", 2.5], ["As", 2.51], ["As", 2.54]]}], "atoms_that_took_a_like_atom's_site": 0, "stored_energy_eV": 5.7, "stored_as_percent_of_the_kick": 36}, "energies_by_method": {"about": "Single points in VASP, without spin, on the r²SCAN structures from the kick of 15.7 eV, each less the perfect cell's energy in the same method. They show how far the methods agree on the energies behind the threshold, and aren't thresholds themselves.", "potential_energy_of_its_highest_frame": {"r²SCAN": {"eV": 12.21}, "PBEsol": {"eV": 10.93, "percent_over_r²SCAN": -10.5}, "RPBE": {"eV": 11.08, "percent_over_r²SCAN": -9.2}, "HSE06": {"eV": 12.56, "percent_over_r²SCAN": 2.9}, "with_other_settings": {"r²SCAN on four k-points": {"eV": 12.17, "percent_over_r²SCAN": -0.3}, "r²SCAN at 500 eV, with the PAW files In_d_GW, Ga_d_GW, As_GW": {"eV": 12.19, "percent_over_r²SCAN": -0.2}}, "the_methods_agree_on_its_sign": true}, "energy_stored_in_the_relaxed_damage": {"r²SCAN": {"eV": 5.7}, "PBEsol": {"eV": 4.86, "percent_over_r²SCAN": -14.8}, "RPBE": {"eV": 4.79, "percent_over_r²SCAN": -15.9}, "HSE06": {"eV": 5.87, "percent_over_r²SCAN": 2.9}, "with_other_settings": {"r²SCAN on four k-points": {"eV": 5.67, "percent_over_r²SCAN": -0.6}, "r²SCAN at 500 eV, with the PAW files In_d_GW, Ga_d_GW, As_GW": {"eV": 5.71, "percent_over_r²SCAN": 0.1}}, "the_methods_agree_on_its_sign": true}, "spin": "In r²SCAN, a start from parallel moments on the atoms around the damage finds no lower state with spin."}, "projectiles_from_r²SCAN's_threshold_for_any_damage": {"about": "The least energy with which each could hand a free atom of this element 15.0 eV, in one head-on collision. These aren't a real ion's thresholds: it loses energy on its way in and pushes on several atoms at once, but in a compound can hand on more by way of another element's atom.", "ions_eV": {"H": 286.0, "He": 77.9, "B": 34.0, "F": 23.2, "Ar": 16.5, "As": 15.0, "Xe": 16.2}, "electron_keV": 375.0}, "structures": {"about": "Lengths are in Å, positions are Cartesian, and atoms are counted from 0.", "primitive_cell": {"symbols": ["In", "Ga", "As", "As"], "cell": [[4.1531, 0.0, 0.0], [0.0, 4.1531, 0.0], [0.0, 0.0, 5.9211]], "positions": [[0.0, 0.0, 0.0], [2.0765, 2.0765, 2.9606], [0.0, 2.0765, 1.5979], [2.0765, 0.0, 4.3232]]}, "struck_atom_of_the_primitive_cell": 2, "supercell_in_primitive_vectors": [[3, 0, 2], [0, 3, 2], [-3, 0, 2]], "struck_atom_of_the_supercell": {"number": 2, "starts_at": [-8.306, 2.077, 13.44]}, "supercell_after_the_kick_of_15.7_eV": {"symbols": ["In", "Ga", "As", "As", "In", "Ga", "As", "As", "In", "Ga", "As", "As", "In", "Ga", "As", "As", "In", "Ga", "As", "As", "In", "Ga", "As", "As", "In", "Ga", "As", "As", "In", "Ga", "As", "As", "In", "Ga", "As", "As", "In", "Ga", "As", "As", "In", "Ga", "As", "As", "In", "Ga", "As", "As", "In", "Ga", "As", "As", "In", "Ga", "As", "As", "In", "Ga", "As", "As", "In", "Ga", "As", "As", "In", "Ga", "As", "As", "In", "Ga", "As", "As", "In", "Ga", "As", "As", "In", "Ga", "As", "As", "In", "Ga", "As", "As", "In", "Ga", "As", "As", "In", "Ga", "As", "As", "In", "Ga", "As", "As", "In", "Ga", "As", "As", "In", "Ga", "As", "As", "In", "Ga", "As", "As", "In", "Ga", "As", "As", "In", "Ga", "As", "As", "In", "Ga", "As", "As", "In", "Ga", "As", "As", "In", "Ga", "As", "As", "In", "Ga", "As", "As", "In", "Ga", "As", "As", "In", "Ga", "As", "As", "In", "Ga", "As", "As"], "cell": [[12.4592, 0.0, 11.8422], [0.0, 12.4592, 11.8422], [-12.4592, 0.0, 11.8422]], "positions": [[-8.67, 0.48, 12.3], [-6.28, 2.31, 14.66], [-4.13, 3.26, 10.6], [-6.34, 0.15, 16.07], [-7.78, 3.62, 12.41], [-6.32, 6.35, 14.99], [-8.23, 6.1, 13.45], [-6.21, 4.23, 16.25], [-8.35, 4.13, 17.75], [-6.24, 6.25, 20.75], [-8.32, 6.2, 19.37], [-6.24, 4.17, 22.11], [-8.35, 8.34, 17.85], [-6.3, 10.5, 20.88], [-8.33, 10.42, 19.43], [-6.23, 8.34, 22.11], [-4.17, -0.03, 5.91], [-1.98, 2.0, 8.68], [-4.19, 2.05, 7.49], [-2.07, 0.04, 10.23], [-4.21, 0.2, 11.77], [-1.87, 2.0, 15.06], [-3.99, 1.81, 13.88], [-1.99, -0.09, 16.32], [-4.23, 0.07, 17.69], [-2.08, 2.08, 20.73], [-4.16, 2.08, 19.38], [-2.13, -0.02, 22.06], [-4.01, 4.17, 12.93], [-1.99, 6.32, 14.99], [-4.14, 6.53, 13.74], [-2.02, 4.18, 16.27], [-4.12, 4.18, 17.83], [-2.05, 6.22, 20.78], [-4.14, 6.25, 19.42], [-2.02, 4.14, 22.12], [-4.13, 8.31, 11.78], [-2.06, 10.37, 14.82], [-4.14, 10.35, 13.44], [-2.03, 8.38, 16.33], [-4.17, 8.36, 17.88], [-2.08, 10.4, 20.76], [-4.21, 10.45, 19.47], [-2.07, 8.31, 22.12], [-4.15, 8.37, 23.72], [-2.09, 10.39, 26.63], [-4.16, 10.5, 25.25], [-2.07, 8.31, 27.98], [-0.06, -0.03, -0.05], [2.13, 1.81, 2.62], [-0.09, 2.04, 1.55], [2.09, -0.06, 4.28], [0.02, -0.08, 5.86], [2.09, 2.05, 8.89], [0.11, 2.02, 7.4], [2.07, -0.01, 10.27], [-0.02, -0.01, 11.85], [2.1, 2.07, 14.8], [0.02, 2.06, 13.47], [2.06, -0.04, 16.14], [0.09, -0.04, 17.87], [2.08, 2.1, 20.83], [0.03, 2.08, 19.42], [2.08, 0.01, 22.15], [0.1, 4.08, 5.78], [2.06, 6.22, 8.88], [0.06, 6.19, 7.4], [2.0, 4.14, 10.26], [-0.11, 4.15, 11.87], [2.07, 6.2, 14.8], [-0.04, 6.24, 13.46], [2.08, 4.14, 16.17], [0.06, 4.16, 17.85], [2.18, 6.12, 20.87], [0.09, 6.19, 19.49], [2.42, 4.06, 22.33], [0.14, 4.11, 23.65], [2.13, 6.14, 26.63], [0.03, 6.19, 25.28], [2.17, 3.96, 27.81], [-0.02, 8.31, 11.84], [2.09, 10.32, 14.8], [0.0, 10.37, 13.44], [2.06, 8.26, 16.17], [0.08, 8.28, 17.89], [2.09, 10.37, 20.76], [0.01, 10.39, 19.41], [2.1, 8.27, 22.12], [0.01, 8.28, 23.71], [2.08, 10.34, 26.63], [0.0, 10.36, 25.28], [2.11, 8.26, 27.99], [0.03, 8.32, 29.56], [2.08, 10.39, 32.65], [0.03, 10.33, 31.26], [2.07, 8.28, 33.95], [4.13, -0.01, 5.92], [6.22, 2.09, 8.9], [4.15, 2.07, 7.53], [6.22, 0.0, 10.25], [4.15, -0.03, 11.86], [6.21, 2.09, 14.8], [4.15, 2.08, 13.43], [6.22, 0.01, 16.15], [4.12, -0.04, 17.72], [6.09, 2.01, 20.64], [4.04, 2.03, 19.29], [5.97, 0.15, 22.3], [4.11, 4.18, 11.84], [6.22, 6.26, 14.79], [4.14, 6.27, 13.43], [6.23, 4.18, 16.15], [4.17, 4.15, 17.76], [6.24, 6.3, 20.64], [4.15, 6.23, 19.34], [6.14, 4.16, 21.92], [4.15, 8.39, 11.86], [6.21, 10.48, 14.77], [4.13, 10.51, 13.41], [6.21, 8.37, 16.12], [4.15, 8.31, 17.74], [6.23, 10.4, 20.71], [4.14, 10.38, 19.36], [6.23, 8.31, 22.07], [4.18, 8.21, 23.7], [6.23, 10.4, 26.65], [4.17, 10.32, 25.27], [6.21, 8.42, 28.14], [8.29, -0.01, 11.86], [10.34, 2.06, 14.8], [8.28, 2.08, 13.43], [10.37, -0.02, 16.16], [8.33, 4.17, 11.85], [10.4, 6.22, 14.79], [8.31, 6.26, 13.44], [10.39, 4.14, 16.15], [8.31, 4.12, 17.74], [10.41, 6.31, 20.54], [8.3, 6.25, 19.27], [10.47, 4.16, 21.77], [8.29, 8.34, 17.7], [10.34, 10.4, 20.67], [8.26, 10.42, 19.29], [10.4, 8.3, 22.02]]}}, "run_times": ["r²SCAN relaxation of the crystal's own cell in VASP (4 atoms): 435 s on 16 vCPUs (Intel Xeon).", "r²SCAN relaxation in VASP (144 atoms): 983 s on 32 vCPUs (AMD EPYC).", "a leg of a r²SCAN trajectory in VASP, 28 runs (144 atoms): 1,682 to 3,796 s each on 32 vCPUs (AMD EPYC, Intel Xeon).", "r²SCAN relaxation after a trajectory, in VASP, 2 runs (144 atoms): 1,399 to 1,588 s each on 32 vCPUs (Intel Xeon).", "single points in VASP (r²SCAN, PBEsol, RPBE), 3 runs (144 atoms): 520 to 611 s each on 32 vCPUs (AMD EPYC, Intel Xeon).", "single point in VASP (r²SCAN), 7 runs (144 atoms): 563 to 1,579 s each on 32 vCPUs (AMD EPYC, Intel Xeon).", "single points in VASP (r²SCAN, HSE06), 3 runs (144 atoms): 7,893 to 9,204 s each on 32 vCPUs (AMD EPYC).", "r²SCAN single point in VASP, with Bader's charges by critic2 (144 atoms): 457 s on 32 vCPUs (Intel Xeon)."]}